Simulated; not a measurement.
{"material": "amorphous SiO₂/largely crystalline HfO₂ with an oxide layer of 50% Mo and 50% Pm", "family": "dipole layers between amorphous silica and largely crystalline hafnia", "design": {"dopant": "Mo", "codopant": "Pm", "share": 50}, "added_cations_1e14_per_cm2": {"Mo": 3.63, "Pm": 3.63}, "method": "Learned potentials made this structure. NEP89 quenched the two films, and PET-MAD relaxed them, and then, with every mass set to 25 u, melted the middle of the stack at 5000 K, held it at 3200 K for 4.5 ps, cooled it to 1400 K in 9 ps and then to 100 K, and relaxed it. r²SCAN in our DFT code at 500 eV (PAW, Γ point, dipole correction) then relaxed it for up to 12 steps, towards 0.12 eV/Å. Atoms tagged 0 stayed where the potentials put them, and those tagged 2 moved as one body. The undoped stacks' and crystalline oxides' values were calculated beforehand in our DFT code, with the same PAW files. A threshold shift is the vacuum step of a blank, which is the same stack with a layer of HfO₂, less this stack's. The learned potential is poor for open 4f shells, so it melted La in place of Pm, and only the DFT relaxation tells the two apart. There Pm is trivalent, with its 4f electrons held in the core, so their levels are left out of the gap.", "check_against_measurements": "This method missed its check: for six elements, differences between mean shifts were 0.32 V off, where 0.25 was allowed and predicting no change gives 0.44. That supports a large change's direction, and not its size. The other quantities are unchecked. No measured shift was compared for Mo. No measured shift was compared for Pm.", "limits": "There is no silicon channel, gate metal or fixed charge, and the layer was put at the interface by hand. The potentials have no explicit long-range electrostatics. PET-MAD's energies favour large dipoles more than r²SCAN's do, so it probably exaggerates differences between layers. The slab's free faces can set its gap. The melt's height is fixed by an assumed volume for each oxide, which the added thickness mostly repeats.", "note": "This is one small glass. Its step scatters from glass to glass by 0.6 to 1.2 V, depending on the layer, so only the mean of many is a prediction. A state's shares are as our DFT code divides it among the atoms, and another division would give other shares.", "caution": "Some of these results are doubtful; see the notes after them.", "zero_of_the_shifts": "The blank only adds HfO₂ to HfO₂, which should shift nothing, yet its vacuum step lies 0.26 ± 0.05 V from that of the stack with no layer, for an unknown cause. So the zero of these shifts is unsure by about that much, and those from the blank were mostly more negative than the measured ones.", "threshold_shift_of_all_cells_V": {"mean": -0.366, "standard_error": 0.074, "cells": 124, "mean_from_the_stack_with_no_layer": -0.095}, "r2SCAN": {"vacuum_step_hafnia_less_silica_eV": -1.898, "slab_gap_eV": 1.842, "highest_filled_state_shares": {"O": 0.95, "Si": 0.03, "Hf": 0.0, "Pm": 0.01, "Mo": 0.0}, "lowest_empty_state_shares": {"O": 0.38, "Si": 0.0, "Hf": 0.04, "Pm": 0.01, "Mo": 0.56}, "threshold_shift_V": 1.164, "largest_force_left_eV_per_angstrom": 0.098, "dopants": {"Mo": {"effective_coordination_number": 4.25, "oxygen_bond_angstrom": 1.802, "share_of_its_oxygens_on_Si": 0.06, "share_of_its_oxygens_on_Hf": 0.56}, "Pm": {"effective_coordination_number": 4.88, "oxygen_bond_angstrom": 2.349, "share_of_its_oxygens_on_Si": 0.45, "share_of_its_oxygens_on_Hf": 0.41}}, "Si_O_Si_bridges": 42, "oxygens_on_one_Si": 12, "O_O_bonds": 0}, "structure_from_the_learned_potentials": {"cell_angstrom": [10.5, 10.5, 30.0], "elements": "O O Si O O O O O O O Si O O O Si Si O O Si Si O O Si Si O O Si O Si Si O Si Si Si Si Si O Si Si O Si O Si O O O O O Si O O O O O O Si O O O O O O O Si O O Si O O O O O O Hf Hf Hf O O O Hf O O O O O Hf O O O Hf Hf Hf O O O Hf O O O O O Hf O O O O O O O Hf O O O O Hf O Hf O O Hf Hf O O O Hf O O O O O Hf O Hf Hf Hf Hf O Hf O O O Hf O Hf O O O O Pm O O O O Pm Mo Pm O O O Mo O O Mo O O O Mo O O Pm", "tags": "10100010110100101111011010000011100011111111101011110000100000100001011122112221211122111112122221211212212122121111121221112222222111121112222111111111111111111111111111", "positions_angstrom": [[8.642, 8.72, 10.05], [10.096, 2.97, 6.077], [3.632, 8.782, 11.094], [10.276, 7.886, 8.2], [8.275, 9.634, 7.557], [0.673, 5.413, 7.319], [8.55, 5.227, 10.186], [6.567, 9.819, 5.412], [1.139, 6.358, 9.777], [3.386, 10.321, 11.522], [7.968, 6.648, 6.426], [8.207, 4.294, 12.902], [10.433, 0.871, 7.622], [6.603, 4.826, 8.418], [7.807, 9.305, 13.528], [10.237, 1.318, 6.067], [3.07, 9.644, 16.206], [0.86, 0.969, 15.817], [7.575, 3.219, 11.881], [1.672, 5.046, 10.569], [8.426, 7.992, 5.57], [3.526, 2.332, 11.191], [3.338, 1.218, 12.338], [3.906, 7.888, 7.976], [2.744, 6.877, 14.168], [9.047, 0.356, 5.443], [1.273, 0.52, 8.453], [5.052, 3.951, 6.596], [8.095, 9.594, 5.944], [8.754, 8.41, 8.509], [6.441, 3.9, 10.92], [5.991, 7.128, 12.146], [3.127, 2.706, 9.664], [2.573, 0.771, 5.913], [4.541, 2.48, 7.047], [5.128, 10.182, 6.077], [2.322, 8.022, 11.721], [7.338, 3.064, 15.996], [6.098, 1.28, 13.842], [7.233, 4.679, 15.746], [6.928, 5.153, 9.984], [5.559, 6.062, 13.288], [1.865, 6.835, 12.807], [2.79, 4.296, 9.686], [2.267, 5.47, 12.002], [2.347, 10.496, 7.348], [6.94, 1.99, 12.7], [4.578, 6.407, 7.827], [9.487, 3.886, 10.064], [0.397, 4.087, 10.806], [6.298, 6.477, 10.696], [8.732, 2.682, 10.852], [7.896, 7.128, 7.995], [5.435, 1.147, 6.759], [3.135, 2.264, 6.251], [9.962, 4.317, 7.039], [8.933, 10.068, 12.77], [4.354, 2.448, 8.654], [2.32, 7.533, 7.737], [6.473, 6.124, 6.069], [8.878, 5.3, 6.316], [1.109, 0.936, 5.232], [3.939, 8.487, 9.525], [0.96, 6.769, 8.213], [9.624, 3.639, 8.486], [4.681, 8.892, 6.962], [5.628, 5.337, 7.22], [1.841, 1.92, 9.106], [3.78, 10.468, 5.153], [0.062, 8.726, 16.463], [8.745, 2.54, 15.391], [1.044, 10.027, 9.662], [5.767, 5.628, 22.836], [7.021, 2.126, 24.418], [8.359, 3.535, 19.472], [5.644, 2.28, 20.782], [8.49, 5.63, 23.023], [5.767, 2.127, 22.836], [5.729, 0.377, 24.792], [6.168, 5.646, 17.258], [5.728, 7.383, 24.792], [4.032, 9.458, 19.194], [5.307, 6.935, 16.128], [7.553, 5.405, 18.978], [0.475, 3.879, 24.784], [9.606, 7.379, 23.311], [1.725, 8.12, 20.225], [2.054, 0.565, 20.805], [4.697, 4.464, 16.569], [2.376, 2.55, 15.034], [8.648, 0.234, 19.459], [7.024, 9.125, 24.418], [9.11, 8.847, 18.765], [3.242, 2.129, 23.032], [5.77, 9.124, 22.834], [9.604, 3.878, 23.31], [0.475, 0.378, 24.785], [6.945, 7.42, 20.511], [8.491, 9.128, 23.024], [6.844, 9.542, 16.724], [8.983, 0.269, 17.3], [4.354, 7.381, 23.322], [9.914, 1.927, 18.991], [8.171, 7.377, 24.841], [2.916, 3.879, 24.844], [6.754, 9.952, 19.441], [5.728, 3.881, 24.793], [9.89, 3.775, 20.958], [8.169, 3.879, 24.836], [1.766, 9.127, 24.418], [1.947, 3.409, 19.619], [0.474, 7.378, 24.785], [4.862, 0.417, 21.259], [4.914, 8.296, 11.953], [5.802, 5.628, 20.701], [4.878, 5.265, 18.921], [3.615, 3.69, 18.194], [0.518, 5.623, 22.828], [8.039, 7.22, 17.239], [1.768, 5.626, 24.416], [7.023, 5.629, 24.417], [9.772, 0.5, 21.095], [3.352, 2.155, 16.759], [4.734, 2.2, 18.961], [9.605, 0.379, 23.312], [3.239, 9.131, 23.032], [2.915, 0.379, 24.847], [3.24, 5.63, 23.03], [0.514, 2.126, 22.83], [8.171, 0.377, 24.839], [4.356, 0.379, 23.323], [0.009, 6.069, 15.803], [8.7, 7.072, 19.534], [9.944, 2.06, 16.851], [5.555, 9.045, 20.714], [4.356, 3.881, 23.321], [1.413, 10.178, 18.3], [4.266, 5.769, 14.788], [4.487, 7.29, 21.177], [0.516, 9.124, 22.83], [8.488, 2.128, 23.023], [1.768, 2.128, 24.416], [2.914, 7.379, 24.845], [0.65, 2.136, 20.656], [9.79, 7.036, 21.125], [0.891, 3.461, 16.119], [1.294, 9.365, 14.037], [8.472, 8.6, 14.898], [1.34, 5.8, 20.687], [7.346, 7.868, 12.792], [2.087, 1.522, 13.311], [9.632, 3.998, 17.718], [6.985, 3.973, 20.922], [10.434, 9.1, 11.342], [2.277, 9.682, 19.692], [8.802, 6.032, 13.994], [4.479, 3.94, 21.22], [10.476, 6.135, 18.671], [3.278, 4.08, 14.376], [1.367, 9.693, 15.699], [0.249, 6.958, 12.916], [2.244, 5.262, 17.53], [0.494, 5.158, 17.178], [7.48, 1.798, 20.03], [4.528, 1.284, 13.486], [6.198, 2.041, 15.317], [8.455, 8.911, 16.763], [7.356, 2.81, 17.606], [6.558, 10.23, 14.011], [4.928, 0.45, 17.372]]}, "structure_after_r2SCAN": {"cell_angstrom": [10.5, 10.5, 30.0], "elements": "O O Si O O O O O O O Si O O O Si Si O O Si Si O O Si Si O O Si O Si Si O Si Si Si Si Si O Si Si O Si O Si O O O O O Si O O O O O O Si O O O O O O O Si O O Si O O O O O O Hf Hf Hf O O O Hf O O O O O Hf O O O Hf Hf Hf O O O Hf O O O O O Hf O O O O O O O Hf O O O O Hf O Hf O O Hf Hf O O O Hf O O O O O Hf O Hf Hf Hf Hf O Hf O O O Hf O Hf O O O O Pm O O O O Pm Mo Pm O O O Mo O O Mo O O O Mo O O Pm", "tags": "10100010110100101111011010000011100011111111101011110000100000100001011122112221211122111112122221211212212122121111121221112222222111121112222111111111111111111111111111", "positions_angstrom": [[8.642, 8.686, 10.056], [10.096, 2.97, 6.077], [3.627, 8.725, 11.064], [10.276, 7.886, 8.2], [8.275, 9.634, 7.557], [0.673, 5.413, 7.319], [8.537, 5.2, 10.202], [6.567, 9.819, 5.412], [1.112, 6.344, 9.776], [3.484, 10.283, 11.418], [7.968, 6.648, 6.426], [8.185, 4.202, 12.857], [10.433, 0.871, 7.622], [6.603, 4.826, 8.418], [7.778, 9.185, 13.35], [10.237, 1.318, 6.067], [3.198, 9.492, 15.911], [0.963, 0.735, 15.662], [7.558, 3.144, 11.826], [1.65, 5.026, 10.551], [8.426, 7.992, 5.57], [3.583, 2.324, 11.143], [3.341, 1.161, 12.212], [3.906, 7.888, 7.976], [2.642, 6.839, 14.152], [9.047, 0.356, 5.443], [1.273, 0.52, 8.453], [5.052, 3.951, 6.596], [8.095, 9.594, 5.944], [8.754, 8.41, 8.509], [6.426, 3.845, 10.881], [5.917, 7.01, 12.101], [3.123, 2.709, 9.638], [2.573, 0.771, 5.913], [4.541, 2.48, 7.047], [5.128, 10.182, 6.077], [2.283, 8.008, 11.67], [7.457, 2.893, 15.771], [6.069, 1.159, 13.716], [7.393, 4.517, 15.553], [6.918, 5.108, 9.973], [5.438, 5.93, 13.2], [1.811, 6.823, 12.755], [2.774, 4.294, 9.67], [2.253, 5.462, 11.979], [2.347, 10.496, 7.348], [6.874, 1.888, 12.57], [4.578, 6.407, 7.827], [9.478, 3.86, 10.059], [0.384, 4.063, 10.815], [6.237, 6.42, 10.641], [8.723, 2.63, 10.801], [7.896, 7.128, 7.995], [5.435, 1.147, 6.759], [3.135, 2.264, 6.251], [9.962, 4.317, 7.039], [8.903, 9.952, 12.605], [4.354, 2.448, 8.654], [2.32, 7.533, 7.737], [6.473, 6.124, 6.069], [8.878, 5.3, 6.316], [1.109, 0.936, 5.232], [3.962, 8.449, 9.516], [0.96, 6.769, 8.213], [9.624, 3.639, 8.486], [4.681, 8.892, 6.962], [5.628, 5.337, 7.22], [1.831, 1.923, 9.107], [3.78, 10.468, 5.153], [0.161, 8.484, 16.154], [8.823, 2.318, 15.122], [1.045, 10.029, 9.669], [5.962, 5.373, 22.527], [7.217, 1.871, 24.108], [8.531, 3.311, 19.213], [5.822, 2.012, 20.47], [8.685, 5.375, 22.714], [5.963, 1.872, 22.526], [5.925, 0.122, 24.483], [6.283, 5.467, 17.025], [5.923, 7.128, 24.483], [4.193, 9.218, 18.863], [5.314, 6.773, 16.009], [7.702, 5.17, 18.725], [0.67, 3.624, 24.475], [9.801, 7.123, 23.002], [1.987, 7.771, 20.014], [2.224, 0.318, 20.452], [4.87, 4.227, 16.318], [2.471, 2.356, 14.807], [8.846, 0.005, 19.208], [7.219, 8.87, 24.108], [9.278, 8.628, 18.472], [3.437, 1.874, 22.723], [5.965, 8.868, 22.525], [9.8, 3.623, 23.0], [0.671, 0.123, 24.476], [7.118, 7.182, 20.208], [8.687, 8.872, 22.715], [6.854, 9.36, 16.544], [9.054, 0.061, 17.027], [4.549, 7.126, 23.013], [10.128, 1.666, 18.713], [8.366, 7.122, 24.532], [3.112, 3.624, 24.535], [6.981, 9.704, 19.248], [5.924, 3.626, 24.484], [10.098, 3.556, 20.671], [8.364, 3.623, 24.527], [1.962, 8.872, 24.108], [2.1, 3.264, 19.352], [0.67, 7.123, 24.476], [5.007, 0.164, 20.952], [4.863, 8.202, 11.965], [5.994, 5.385, 20.412], [5.011, 5.045, 18.664], [3.785, 3.458, 17.946], [0.713, 5.367, 22.519], [8.088, 7.034, 16.994], [1.963, 5.371, 24.107], [7.218, 5.373, 24.108], [9.977, 0.256, 20.821], [3.436, 1.943, 16.54], [4.916, 1.937, 18.642], [9.8, 0.124, 23.002], [3.435, 8.876, 22.723], [3.111, 0.124, 24.538], [3.435, 5.375, 22.721], [0.71, 1.871, 22.521], [8.366, 0.122, 24.53], [4.551, 0.124, 23.014], [0.017, 5.797, 15.494], [8.852, 6.847, 19.214], [10.025, 1.877, 16.582], [5.717, 8.798, 20.418], [4.551, 3.626, 23.011], [1.546, 9.75, 18.038], [4.182, 5.665, 14.706], [4.683, 7.036, 20.882], [0.712, 8.869, 22.521], [8.683, 1.872, 22.714], [1.964, 1.873, 24.107], [3.109, 7.124, 24.536], [0.848, 1.899, 20.361], [9.944, 6.775, 20.806], [0.963, 3.238, 15.848], [1.314, 9.31, 13.756], [8.503, 8.5, 14.707], [1.378, 5.533, 20.367], [7.3, 7.699, 12.742], [2.025, 1.419, 13.09], [9.824, 3.786, 17.504], [7.157, 3.719, 20.65], [10.444, 9.01, 11.266], [2.444, 9.354, 19.433], [8.816, 5.983, 13.843], [4.668, 3.665, 20.911], [10.659, 5.934, 18.363], [3.24, 3.977, 14.242], [1.457, 9.478, 15.442], [0.187, 6.931, 12.794], [2.411, 5.036, 17.105], [0.638, 4.944, 16.861], [7.678, 1.562, 19.76], [4.456, 1.239, 13.469], [6.262, 1.86, 15.202], [8.474, 8.767, 16.549], [7.579, 2.622, 17.376], [6.5, 10.09, 13.815], [4.899, 0.207, 17.067]]}, "notes_on_the_results": {"known_limit": "Where our DFT code holds a lanthanide's 4f shell in the core, it uses pslibrary's PAW files with an added f projector. That projector was set by agreement with VASP, so a repeat in VASP isn't wholly independent. "}, "run_times": ["melt and quench of 2 cells with the learned potential PET-MAD, 64 runs (170 atoms): 2,472 to 7,018 s each on 4 vCPUs (AMD EPYC, Intel Xeon).", "r²SCAN relaxation in our DFT code, 126 runs (170 atoms): 130 to 1,284 s each on 16 vCPUs (AMD EPYC, Intel Xeon).", "HSE06 single point in our DFT code, 4 runs (170 atoms): 498 to 1,972 s each on 16 vCPUs (AMD EPYC, Intel Xeon)."]}